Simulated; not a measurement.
{"formula": "Cs2PdI3Br", "space_group": "Amm2", "property": "Bader charges", "method": {"name": "r²SCAN+rVV10, with Bader's analysis of the density", "program": "our DFT code", "known_error": "In our tests on over 100 crystals, our DFT code's and VASP's mean charges of an element differed by 0.01 e in the median, and by about 0.3 e at most, in perchlorates, where our DFT code's match a calculation with all the electrons."}, "notes": ["A Bader charge is not an oxidation state: in a salt it's usually smaller, and in an alloy it also counts how the atoms share the space.", "Our own script averages the atoms' charges, and gives any maximum of the density on a bond between two like atoms of a non-metal or metalloid to those atoms.", "The values leave out spin–orbit coupling.", "The remaining notes are on the crystal's structure and ground state.", "In our tests on compounds of Rh, Ir, Pd, Pt or Au with oxygen or a halogen, the gap in r²SCAN+rVV10 was typically 30 to 50% narrower than HSE06's, which may itself be too wide.", "With spin–orbit coupling a gap in r²SCAN+rVV10 is usually too narrow, so it needn't be nearer the real one than the gap without."], "structure": {"cell": {"a": 5.004, "b": 11.007, "c": 11.812}, "sites": [["Cs", "4d", 0, 0.2348, 0], ["Pd", "2b", 0.5, 0, 0.2501], ["I", "2b", 0.5, 0, 0.4712], ["I", "4e", 0.5, 0.2402, 0.2497], ["Br", "2b", 0.5, 0, 0.0387]], "relaxed_in": "r²SCAN+rVV10", "starting_structure": "a calculated one from the Open Quantum Materials Database"}, "values": {"mean_charges_e": {"Cs": 0.83, "Pd": 0.24, "I": -0.44, "Br": -0.58}, "mean_basin_volumes_Å3": {"Cs": 39.1, "Pd": 26.6, "I": 50.4, "Br": 39.2}}, "ground_state": {"method": "r²SCAN+rVV10", "program": "our DFT code", "energy_above_hull_meV_per_atom": 43, "magnetic_order": "none"}, "notes_on_the_results": {"notes": ["The basins leave out 9% of the cell, where the density is under 0.001 electrons per bohr³."]}, "run_times": {"this_property": ["Our DFT code, r²SCAN+rVV10 single point with Bader charges (7 atoms, 128 k-points): 47 s on 4 vCPUs (Intel Xeon)."]}}